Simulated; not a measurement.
{"formula": "Pd5Au2Sn", "space_group": "I4/mmm", "property": "Bader charges", "method": {"name": "r²SCAN, with Bader's analysis of the density", "program": "our DFT code", "known_error": "In our tests on over 100 crystals, our DFT code's and VASP's mean charges of an element differed by 0.01 e in the median, and by about 0.3 e at most, in perchlorates, where our DFT code's match a calculation with all the electrons."}, "notes": ["Sites are numbered by element in the order of the structure's list, and are given only where an element's atoms differ by 0.05 e or more.", "A Bader charge is not an oxidation state: in a salt it's usually smaller, and in an alloy it also counts how the atoms share the space.", "Our own script averages the atoms' charges, and gives any maximum of the density on a bond between two like atoms of a non-metal or metalloid to those atoms.", "Electrons between the atoms, as in an electride, count as an atom's unless the density has a maximum there.", "The values leave out spin–orbit coupling."], "structure": {"cell": {"a": 4.124, "c": 15.127}, "sites": [["Pd", "2a", 0, 0, 0], ["Pd", "8g", 0, 0.5, 0.1221], ["Au", "4e", 0, 0, 0.2487], ["Sn", "2b", 0, 0, 0.5]], "relaxed_in": "r²SCAN", "starting_structure": "a calculated one from the Alexandria database"}, "values": {"mean_charges_e": {"Pd": -0.13, "Au": -0.12, "Sn": 0.92}, "charges_of_unlike_sites_e": {"Pd1": -0.2, "Pd2": -0.12}, "mean_basin_volumes_Å3": {"Pd": 15.7, "Au": 17.6, "Sn": 15.2}}, "ground_state": {"method": "r²SCAN", "program": "our DFT code", "energy_above_hull_meV_per_atom": 0, "magnetic_order": "none"}, "run_times": {"this_property": ["Our DFT code, r²SCAN single point with Bader charges (8 atoms, 800 k-points): 26 s on 4 vCPUs (AMD EPYC)."]}}